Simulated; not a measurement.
{"formula": "RuIr2", "space_group": "P-3m1", "property": "orbital make-up of the electronic states", "method": {"name": "r²SCAN, with Löwdin's projections of the states", "program": "our DFT code", "known_error": "In our tests on 61 crystals, our DFT code and VASP agreed within 0.05 eV on a centre and 1 point on a share nine times in ten, but another choice of orbitals often changes a share by 10 to 60% of itself, and typically moves a centre by 0.1 eV, or by 0.3 for an early metal's d and 0.7 for a metal's p."}, "notes": ["Our DFT code projects the states on free atoms' orbitals, made orthogonal by Löwdin's method, and our own script averages over energy, so counts and shares are approximate.", "A shell's centre is the mean energy of the middle 80% of its filled states, over all its element's atoms, and its marks are the means around their 10% and 90% points. Its count includes its share of the bonds, so a formally empty shell has one too.", "Energies are from the Fermi level, and states are counted down to −12 eV. A shell may have gaps between its marks, so its centre is a mean and needn't be a level. Weight in a distant band can pull a mark far out, and the centre too.", "Densities of states are of both spins, and are converged to about 5%, except beside narrow peaks and in dips. Those at the Fermi level are averaged over about 0.1 eV, so beside a steep edge they take in its tail.", "The rest of the states lies in shells that aren't named, such as most elements' outer s, or in no orbital, as between the atoms. Most metals' empty p shells aren't projected on, so their neighbours' counts and shares take in part of that weight.", "These states are calculated without spin–orbit coupling, which would split Ir 5d."], "values": {"filled_shells": {"Ru 4d": {"electrons_per_atom": 7.1, "centre_eV": -3.33, "lower_mark_eV": -6.2, "upper_mark_eV": -0.7}, "Ir 5d": {"electrons_per_atom": 7.8, "centre_eV": -3.92, "lower_mark_eV": -6.8, "upper_mark_eV": -1.0}}, "states_at_the_fermi_level_per_eV_per_atom": 0.89, "mean_states_per_eV_per_atom_in_ranges_from_the_fermi_level": {"−1.5 to 0 eV": 0.96, "−0.3 to 0 eV": 0.8, "0 to 0.3 eV": 0.91, "0 to 1.5 eV": 1.13}, "shares_at_the_fermi_level_percent": {"Ir 5d": 57, "Ru 4d": 38, "the rest": 5}, "states_at_the_fermi_level_per_eV_per_atom_of_its_element": {"Ru 4d": 1.02, "Ir 5d": 0.76}}, "structure": {"cell": {"a": 2.701, "c": 6.635}, "sites": [["Ru", "1a", 0, 0, 0], ["Ir", "2d", "1/3", "2/3", 0.328]], "relaxed_in": "r²SCAN", "starting_structure": "a calculated one from the Alexandria database"}, "ground_state": {"method": "r²SCAN", "program": "our DFT code", "energy_above_hull_meV_per_atom": 23, "magnetic_order": "none"}, "notes_on_the_results": {"notes": ["Within 1.5 eV of the Fermi level the density of states, per eV and atom and averaged over about 0.1 eV, is highest (1.60) at +1.10 eV. Within 1.5 eV of the Fermi level it is lowest (0.78) at −0.20 eV."]}, "run_times": {"this_property": ["Our DFT code, r²SCAN single point with density of states (3 atoms, 1,350 k-points, 7,840-point k-mesh for the density of states): 19 s on 4 vCPUs (AMD EPYC)."]}}